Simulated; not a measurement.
{"formula": "SrNb2Ir2", "space_group": "I4/mmm", "property": "electric field gradients and quadrupole couplings", "method": {"name": "r²SCAN", "program": "dft", "known_error": "These runs use's own PAW data, which differ from the ground state's."}, "notes": ["The gradients are for atoms at rest. Vzz is the tensor's principal value of largest size. A coupling is the size of eQVzz/h, for the isotope's tabulated quadrupole moment Q (Stone, IAEA, INDC(NDS)-0833, 2021).", "Spin–orbit coupling is left out, which can move the gradients at and beside Ir. In our tests it moved some heavy elements' by next to nothing, and Bi's in Bi₂Se₃ by over half."], "caution": "Some of these results are doubtful; see the notes after them.", "values": {"sites": {"Sr": {"Vzz_1e21_V_per_m2": 3.79, "asymmetry": 0.0, "isotope": "87Sr", "quadrupole_coupling_size_MHz": 27.9, "highest_NQR_line_MHz": 4.66}, "Nb": {"Vzz_1e21_V_per_m2": 11.3, "asymmetry": 0.0, "isotope": "93Nb", "quadrupole_coupling_size_MHz": 87.8, "highest_NQR_line_MHz": 14.6}, "Ir": {"Vzz_1e21_V_per_m2": -28.7, "asymmetry": 0.0, "Vzz_axis": "along c (towards a neighbouring Ir)", "isotope": "191Ir", "quadrupole_coupling_size_MHz": 567, "highest_NQR_line_MHz": 283}}}, "structure": {"cell": {"a": 4.498, "c": 10.524}, "sites": [["Sr", "2a", 0, 0, 0], ["Nb", "4d", 0, 0.5, 0.25], ["Ir", "4e", 0, 0, 0.3719]], "relaxed_in": "r²SCAN", "starting_structure": "a calculated one from the Alexandria database"}, "ground_state": {"method": "r²SCAN", "program": "dft", "energy_above_hull_meV_per_atom": 0, "magnetic_order": "none"}, "notes_on_the_results": {"notes": ["By Löwdin's projections in the DFT code, Ir's d orbitals hold 7.87 electrons, and dxy + dx²−y² − (dxz + dyz)/2 − dz² is −0.05, with z along the axis of Vzz. These counts move charge from anions to cations, so they compare only between sites with like neighbours, and to about 0.03 electron. A positive imbalance makes Vzz more positive, but uneven p orbitals, which aren't counted, often outweigh it.", "The gradient at Ir is less sure than the known error says.", "At Sr and Nb, a coarser mesh of k-points may change the gradient by up to a quarter, or by 0.04 × 10²¹ V/m² where it is small."]}, "run_times": {"this_property": ["r²SCAN single point with electric field gradients (5 atoms, 3,888 k-points): 83 s on 4 vCPUs (Intel Xeon).", "r²SCAN single point with electric field gradients on a coarser k-mesh as a check (5 atoms, 1,728 k-points): 17 s on 4 vCPUs (Intel Xeon).", "r²SCAN single point (5 atoms, 864 k-points): 15 s on 4 vCPUs (AMD EPYC).", "Together these used 7.7 vCPU-minutes."]}}